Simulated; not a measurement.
{"formula": "YAc2MoO6", "space_group": "P2_1/c", "property": "Bader charges", "method": {"name": "r²SCAN+U (U = 2.7 eV on Mo), with Bader's analysis of the density", "program": "our DFT code", "known_error": "In our tests on over 100 crystals, our DFT code's and VASP's mean charges of an element differed by 0.01 e in the median, and by about 0.3 e at most, in perchlorates, where our DFT code's match a calculation with all the electrons."}, "notes": ["A Bader charge is not an oxidation state: in a salt it's usually smaller, and in an alloy it also counts how the atoms share the space.", "Our own script averages the atoms' charges, and gives any maximum of the density on a bond between two like atoms of a non-metal or metalloid to those atoms.", "The values leave out spin–orbit coupling.", "The remaining notes are on the crystal's structure and ground state.", "The gap in r²SCAN+U may be too narrow, but a U on Mo or W can also open a gap in a crystal that is really a metal.", "r²SCAN+U can choose the wrong magnetic order, or give one to a crystal that really has none."], "values": {"mean_charges_e": {"Y": 2.17, "Ac": 2.25, "Mo": 1.92, "O": -1.43}, "mean_basin_volumes_Å3": {"Y": 11.8, "Ac": 21.4, "Mo": 12.3, "O": 13.9}}, "structure": {"cell": {"a": 5.915, "b": 6.042, "c": 10.266, "beta": 124.92}, "sites": [["Y", "2a", 0, 0, 0], ["Ac", "4e", 0.2618, 0.0449, 0.7505], ["Mo", "2d", 0.5, 0, 0.5], ["O", "4e", 0.1574, 0.0361, 0.256], ["O", "4e", 0.2633, 0.7006, 0.0531], ["O", "4e", 0.3545, 0.2097, 0.0521]], "relaxed_in": "r²SCAN+U (U = 2.7 eV on Mo)", "starting_structure": "a calculated one from the Alexandria database"}, "ground_state": {"method": "r²SCAN+U", "program": "our DFT code", "energy_above_hull_meV_per_atom": 11, "magnetic_order": "antiferromagnetic"}, "run_times": {"this_property": ["Our DFT code, r²SCAN+U single point with Bader charges (20 atoms, 140 k-points, spin-polarised): 96 s on 16 vCPUs (Intel Xeon)."]}}